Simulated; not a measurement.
{"formula": "Rb3TiF7", "space_group": "P4/mbm", "property": "electronic permittivity and Born charges", "method": {"name": "HSE06 perturbation theory, with the ions held, on the structure from r²SCAN", "program": "dft", "known_error": "In our tests of HSE06 on 19 crystals without moments, the electronic permittivity was typically 2% from the measured one, and at worst 35% too low."}, "notes": ["The indices and the reflectance, at normal incidence, hold well below the gap and above the vibrations, and the polarisability is by Clausius and Mossotti's relation. A single permittivity is a mean over directions, and the single index and the reflectance follow from the mean electronic permittivity. The principal indices are listed lowest first, and the birefringence is their spread.", "Tensors have x along a and y in the plane of a and b, and a Born tensor is that of the atom at its site's listed position, with a row for each direction of the field. An element's sites are numbered in the structure's order.", "The structure's stability wasn't tested in HSE06.", "The remaining notes are on the crystal's structure and ground state.", "The gap of a halide in r²SCAN is typically 25 to 35% too narrow, by our tests."], "structure": {"cell": {"a": 8.075, "c": 5.949}, "sites": [["Rb", "2a", 0, 0, 0], ["Rb", "4h", 0.1898, 0.6898, 0.5], ["Ti", "2d", 0, 0.5, 0], ["F", "2b", 0, 0, 0.5], ["F", "4g", 0.1636, 0.6636, 0], ["F", "8k", 0.3863, 0.8863, 0.2263]], "relaxed_in": "r²SCAN", "starting_structure": "a measured one from the Crystallography Open Database"}, "values": {"electronic_permittivity": 2.13, "refractive_index": 1.46, "principal_refractive_indices": [1.453, 1.453, 1.468], "birefringence": 0.015, "reflectance_below_the_gap": 0.035, "electronic_polarisability_Å3_per_formula_unit": 12.6, "electronic_permittivity_tensor": [[2.11, 0, 0], [0, 2.11, 0], [0, 0, 2.15]], "born_charges_e": [{"site": "Rb1", "mean": 1.23, "tensor": [[1.25, 0.03, 0], [-0.03, 1.25, 0], [0, 0, 1.2]]}, {"site": "Rb2", "mean": 1.26, "tensor": [[1.23, 0.08, 0], [0.08, 1.23, 0], [0, 0, 1.32]]}, {"site": "Ti", "mean": 4.34, "tensor": [[4.25, 0.07, 0], [0.07, 4.25, 0], [0, 0, 4.53]]}, {"site": "F1", "mean": -1.21, "tensor": [[-1.2, 0.03, 0], [-0.03, -1.2, 0], [0, 0, -1.21]]}, {"site": "F2", "mean": -1.13, "tensor": [[-1.31, -0.56, 0], [-0.56, -1.31, 0], [0, 0, -0.77]]}, {"site": "F3", "mean": -1.16, "tensor": [[-1.04, -0.3, 0.44], [-0.3, -1.04, 0.44], [0.45, 0.45, -1.4]]}]}, "ground_state": {"method": "r²SCAN", "program": "dft", "energy_above_hull_meV_per_atom": 7, "magnetic_order": "none"}, "run_times": {"this_property": ["HSE06 single point (22 atoms, 8 k-points): 12 s on 16 vCPUs (AMD EPYC).", "HSE06 DFPT permittivity and Born charges with their ground state (22 atoms, 8 k-points, further k-points of its own for the field's response): 66 s on 16 vCPUs (AMD EPYC).", "Together these used 21 vCPU-minutes."]}}